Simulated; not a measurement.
{"formula": "Nb3MnFe8", "space_group": "R3m", "property": "relaxed structure and formation energy", "method": {"name": "r²SCAN", "program": "dft", "known_error": "On magnetic metals in our tests, it missed measured formation enthalpies by 0.08 eV per atom and volumes by 2% on average. Its competing phases and elements may have used any of our builds. Put on one zero, their energies agreed within 0.13 meV per atom in nine of ten, but about one magnetic run in fifty ended in another state."}, "notes": ["A learned potential took the relaxation's first steps, and DFT finished it. No distortion of lower symmetry was looked for, except any that an order of spins or orbitals brings, so the crystal may be unstable against one.", "The hull is built from a list of measured and predicted phases of these elements, in the same method. Most of those were relaxed by a learned potential and then loosely by DFT, which in a few left the potential's cell as it was.", "In our tests the cohesive energies of 22 transition metals missed by 0.4 eV per atom on average, and a compound carries its elements' errors in proportion.", "The states at the Fermi level are averaged over about 0.1 eV.", "A label such as Nb1 counts that element's sites, in the structure's order.", "The formation energy is relative to bcc Nb, antiferromagnetic δ-Mn (lower in r²SCAN than its usual form) and ferromagnetic bcc Fe.", "Our list of phases has no other structure of this formula, so none was compared.", "r²SCAN puts the magnetic metals Cr, Fe and Co too low in energy beside many of their compounds, so one that has been made can seem unstable, most of all where that element is among its competing phases. In our tests, the formation energies of CoSb, Co₂P, Zr₂Co, HfCo₂, FeGe, FeSi and Cr₃Si lay about 0.1 to 0.2 eV per atom above measured ones, but those of Pt's alloys with Cr or Fe (CrPt₃, FePt, FePt₃ and Fe₃Pt) lay about as far below.", "r²SCAN can give a metal moments that are too large, or that the real one lacks, and can choose the wrong order."], "structure": {"cell": {"a": 4.84, "c": 23.775}, "sites": [["Nb", "3a", 0, 0, 0], ["Nb", "3a", 0, 0, 0.1272], ["Nb", "3a", 0, 0, 0.5062], ["Mn", "3a", 0, 0, 0.628], ["Fe", "3a", 0, 0, 0.3151], ["Fe", "3a", 0, 0, 0.8151], ["Fe", "9b", 0.1669, 0.8331, 0.3982], ["Fe", "9b", 0.1671, 0.8329, 0.899]], "relaxed_in": "r²SCAN", "before_relaxation": {"source": "a calculated one from the Alexandria database", "space_group": "R3m", "cell": {"a": 4.805, "c": 23.495}, "sites": [["Nb", "3a", 0, 0, 0], ["Nb", "3a", 0, 0, 0.1264], ["Nb", "3a", 0, 0, 0.508], ["Mn", "3a", 0, 0, 0.6292], ["Fe", "3a", 0, 0, 0.3157], ["Fe", "3a", 0, 0, 0.8152], ["Fe", "9b", 0.1669, 0.8331, 0.3992], ["Fe", "9b", 0.1672, 0.8328, 0.8989]]}}, "values": {"formation_energy_eV_per_atom": -0.053, "energy_above_hull_meV_per_atom": 4, "cohesive_energy_eV_per_atom": 5.04, "band_gap_eV": 0.0, "states_at_fermi_level_per_eV_per_atom": 0.73, "unenhanced_sommerfeld_coefficient_mJ_per_K2_per_mol_of_atoms": 1.73, "density_g_per_cm3": 8.06, "volume_Å3_per_atom": 13.4, "magnetic_order": "ferrimagnetic", "kind_of_order_is_decided_in_this_method": true, "net_moment_μB_per_formula_unit": 20.17, "dimensions_of_bonding": 3, "is_polar": true, "nearest_neighbours_Å": {"Fe–Fe": 2.41, "Nb–Fe": 2.78, "Mn–Fe": 2.83}, "neighbours": {"Nb1": "12 Fe (3 at 2.78, 3 at 2.83 and 6 at 2.87 Å), 3 Mn at 2.94 Å and 1 Nb at 3.03 Å", "Nb2": "12 Fe (9 at 2.84 and 3 at 2.86 Å) and 4 Nb (3 at 3.00 and 1 at 3.03 Å)", "Nb3": "12 Fe (6 at 2.80, 3 at 2.85 and 3 at 2.92 Å), 1 Mn at 2.90 Å and 3 Nb at 3.00 Å", "Mn": "12 Fe (3 at 2.83 and 9 at 2.84 Å) and 4 Nb (1 at 2.90 and 3 at 2.94 Å)", "Fe1": "6 Fe (3 at 2.41 and 3 at 2.42 Å), 3 Nb at 2.83 Å and 3 Mn at 2.84 Å [icosahedron]", "Fe2": "6 Fe (3 at 2.43 and 3 at 2.44 Å) and 6 Nb (3 at 2.84 and 3 at 2.85 Å) [icosahedron]", "Fe3": "6 Fe (5 at 2.42 and 1 at 2.43 Å), 1 Mn at 2.83 Å and 5 Nb (2 at 2.84, 2 at 2.87 and 1 at 2.92 Å) [icosahedron]", "Fe4": "6 Fe (3 at 2.41, 2 at 2.43 and 1 at 2.44 Å), 4 Nb (1 at 2.78, 2 at 2.80 and 1 at 2.86 Å) and 2 Mn at 2.84 Å [icosahedron]"}, "lowest_mixture_of_other_formulas": [{"formula": "NbMnFe4", "space_group": "F-43m", "share_of_atoms": 0.5, "formation_energy_eV_per_atom": -0.086, "structure_is_from": "Alexandria"}, {"formula": "Nb6Fe7", "space_group": "R-3m", "share_of_atoms": 0.283, "formation_energy_eV_per_atom": -0.033, "structure_is_from": "the Materials Project"}, {"formula": "NbFe5", "space_group": "F-43m", "share_of_atoms": 0.217, "formation_energy_eV_per_atom": -0.019, "structure_is_from": "Alexandria"}], "energy_above_that_mixture_meV_per_atom": 4}, "notes_on_the_results": {"notes": ["The relaxed crystal is itself among the listed phases, one from Alexandria."]}, "run_times": {"relaxation_and_ground_state": ["The learned potential PET-OMat, first guess at the structure, which DFT may not use (12 atoms): 9 s on 4 vCPUs (AMD EPYC).", "r²SCAN single point, 2 runs (12 atoms, spin-polarised): 35 s (64 k-points) and 51 s (256 k-points, light settings) on 4 vCPUs.", "r²SCAN single point, 6 runs (spin-polarised, light settings): from 85 s (12 atoms, 256 k-points) to 7.1 min (24 atoms, 128 k-points) on 16 vCPUs, summing to 17 min.", "r²SCAN single point, 2 runs (12 atoms, 256 k-points, spin-polarised, light settings): 41 to 95 s each on one H100 GPU.", "r²SCAN relaxation, 3 runs (spin-polarised): from 32 s (12 atoms, 256 k-points, 6 steps) to 4.9 min (24 atoms, 120 k-points, 6 steps) on 16 vCPUs (Intel Xeon), summing to 6.9 min.", "r²SCAN single point, 26 runs (spin-polarised): from 16 s (12 atoms, 256 k-points, light settings) to 2.6 min (24 atoms, 392 k-points) on 4 vCPUs, summing to 21 min.", "r²SCAN single point, 3 runs (spin-polarised): from 11 s (12 atoms, 500 k-points) to 33 s (24 atoms, 128 k-points, light settings) on 16 vCPUs, summing to 69 s.", "r²SCAN single point, with its SCF unconverged, 7 runs (spin-polarised, light settings): from 6.1 min to 21 min (both of those: 12 atoms, 256 k-points) on 4 vCPUs, summing to 74 min.", "r²SCAN single point with band energies (12 atoms, 784 k-points, bands at 154 k-points, spin-polarised): 53 s on 16 vCPUs (AMD EPYC).", "Together these used 13 vCPU-hours and 2.3 min of an H100."]}}